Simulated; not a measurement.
{"formula": "RbCu2AuS2", "space_group": "C2/m", "property": "refractive index and optical absorption", "method": {"name": "r²SCAN+rVV10 by independent particles, moved to HSE06's gap, without excitons, local fields, phonons or spin–orbit coupling", "program": "dft", "known_error": "In our tests on 54 crystals with direct gaps over 1.2 eV, it missed the refractive index measured below the gap by 3% on average, while Abbe numbers were about a quarter too high, and absorption near the edge was often only half the measured."}, "notes": ["If p, d or f levels of Au form a band edge, spin–orbit coupling mixes them, which can shrink the spread between polarisations.", "The onsets share the error of HSE06's gap. In our tests on 80 compounds of Cu or Ag, HSE06 missed the measured gap by 0.35 eV on average, and was usually too narrow.", "The remaining notes are on the crystal's structure and ground state.", "r²SCAN+rVV10 puts Cu's and Ag's filled d levels too high, so such a compound's gap is typically 0.6 to 1.1 eV too narrow, and can close."], "caution": "Some of these results are doubtful; see the notes after them.", "structure": {"cell": {"a": 9.725, "b": 5.238, "c": 5.763, "beta": 90.92}, "sites": [["Rb", "2a", 0, 0, 0], ["Cu", "4f", 0.25, 0.25, 0.5], ["Au", "2d", 0, 0.5, 0.5], ["S", "4i", 0.3228, 0, 0.7738]], "relaxed_in": "r²SCAN+rVV10", "starting_structure": "a guess, made by putting other elements into another crystal's structure, and relaxing or resizing it with learned potentials"}, "values": {"refractive_index_at_long_wavelengths": 2.36, "electronic_permittivity": 5.59, "refractive_index_at_589_nm": 2.61, "refractive_index_at_589_nm_by_polarisation": {"nearly perpendicular to the ab plane": 2.24, "along b": 2.66, "at 7° from a": 2.88}, "birefringence_at_long_wavelengths": 0.407, "birefringence_at_589_nm": 0.635, "abbe_number": null, "onset_of_direct_absorption_at_1_per_μm_eV": 2.63, "onset_above_band_gap_eV": 0.41, "onset_of_direct_absorption_at_10_per_μm_eV": 3.0, "direct_absorption_at_589_nm_per_μm": 0, "efficiency_of_an_ideal_solar_cell_0.5_μm_thick_by_direct_absorption_percent": 8.2}, "ground_state": {"method": "r²SCAN+rVV10", "program": "dft", "energy_above_hull_meV_per_atom": 39, "magnetic_order": "none"}, "notes_on_the_results": {"notes": ["Every transition is moved up by 0.87 eV, which makes the least direct gap 2.63 eV, as in HSE06. The band gap in HSE06 is 2.21 eV, and without phonons nothing is absorbed between the two.", "The transition across r²SCAN+rVV10's least direct gap, at Γ, is allowed: its Kane energy 2|p|²/m is 3.08 eV, as a mean over polarisations. That is summed over the 2 transitions within about 0.03 eV of the lowest.", "Some polarisation reaches 1 per μm at 2.63 eV, and at 3.37 eV all of them do, a spread of 0.74 eV. The first polarisation lies along b and the last perpendicular to the ab plane, 90° apart.", "Up to 10 eV, the mean ε₂, smoothed by 0.1 eV, has 5 peaks, of which the lowest in energy and the most prominent are 7.3 at 3.4 eV, 6.2 at 5.6 eV, 4.5 at 6.7 eV and 4.6 at 8.1 eV.", "The mean index rises by 0.3268 from 656 to 486 nm, for an Abbe number of 4.9, which doesn't count, since the crystal absorbs at or near those wavelengths.", "Sunlight (AM1.5G) offers 10.4 mA/cm² above the band gap of 2.21 eV, of which a film 500 nm thick on a mirror, with no reflection at its front, absorbs 4.7 by direct transitions. With only the radiative loss of a perfect absorber with that gap, a film's efficiency would be 8.2%. With so indirect a gap a real film also absorbs with a phonon's help, as silicon does, and could be far more efficient.", "Spin–orbit coupling, which is left out, narrows the least direct gap by 0.11 eV, and may move the onsets by as much."]}, "run_times": {"this_property": ["HSE06 single point with band energies (6 atoms, 5×5×5 k-mesh, bands at 3 k-points): 18 s on 16 vCPUs (AMD EPYC).", "r²SCAN+rVV10 single point with independent-particle optics (6 atoms, 120 k-points, 60-point k-mesh for the optics, 67 bands, k·p interpolation between the k-points): 52 s on 4 vCPUs (Intel Xeon).", "r²SCAN+rVV10 single point with independent-particle optics (6 atoms, 120 k-points, 1 k-point for the optics, 12 empty bands): 22 s on 4 vCPUs (Intel Xeon).", "Together these used 9.7 vCPU-minutes."]}}